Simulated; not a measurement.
{"formula": "ZrTeS", "space_group": "Pm", "property": "band gap", "method": {"name": "HSE06, without phonons or spin–orbit coupling, but for the values that name the coupling", "program": "dft", "known_error": "In our tests HSE06 closed several narrow gaps, of up to 0.3 eV, and an optical one of 0.75 eV. A zero can also be false where the real crystal has a lower symmetry."}, "notes": ["The calculation keeps the crystal's symmetry, so it could miss a gap that needs orbitals or charges to order, or atoms to pair."], "caution": "The crystal's structure or ground state is in some doubt; see the notes after the results.", "structure": {"cell": {"a": 6.621, "b": 3.428, "c": 6.828, "beta": 103.5}, "sites": [["Zr", "1a", 0, 0, 0], ["Zr", "1a", 0.4769, 0, 0.9999], ["Te", "1a", 0.6532, 0, 0.6384], ["Te", "1b", 0.1673, 0.5, 0.7103], ["S", "1b", 0.2842, 0.5, 0.1926], ["S", "1b", 0.7717, 0.5, 0.1372]], "relaxed_in": "r²SCAN+rVV10", "starting_structure": "a calculated one from the Alexandria database"}, "values": {"band_gap_eV": 0.0, "band_gap_with_spin_orbit_eV": 0.0}, "ground_state": {"method": "r²SCAN+rVV10", "program": "dft", "energy_above_hull_meV_per_atom": 134, "band_gap_eV": 0.0, "band_gap_with_spin_orbit_eV": 0.0, "magnetic_order": "none"}, "notes_on_the_results": {"notes": ["When HSE06 is made self-consistent with spin–orbit coupling, there is still no gap.", "The remaining notes are on the crystal's structure and ground state.", "The crystal's relaxation began in space group P1 with 6 atoms in the primitive cell, and ended within 0.03 Å of the higher symmetry of space group Pm.", "Another structure of this formula, one built by analogy with a form of TiTeS, in space group P3m1, lies 127 meV per atom below the crystal."]}, "run_times": {"this_property": ["HSE06 single point with band energies (6 atoms, 96 k-points, bands at 10 k-points): 32 s on 16 vCPUs (Intel Xeon).", "r²SCAN+SOC single point with band energies (6 atoms, 180 k-points, with a search for the band edges over many further k-points): 36 s on 16 vCPUs (Intel Xeon).", "HSE06+SOC single point with band energies (6 atoms, 96 k-points, bands at 4 k-points): 3.0 min on 16 vCPUs (Intel Xeon).", "r²SCAN single point, 2 runs (6 atoms): 7 s (72 k-points) and 28 s (576 k-points) on 4 vCPUs (Intel Xeon).", "r²SCAN single point with band energies (6 atoms, 294 k-points, bands at 420 k-points): 11 s on 16 vCPUs (Intel Xeon).", "Together these used 71 vCPU-minutes."]}}